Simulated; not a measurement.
{"formula": "PdCuAg4", "space_group": "C2/m", "property": "orbital make-up of the electronic states", "method": {"name": "r²SCAN, with Löwdin's projections of the states", "program": "our DFT code", "known_error": "In our tests on 61 crystals, our DFT code and VASP agreed within 0.05 eV on a centre and 1 point on a share nine times in ten, but another choice of orbitals often changes a share by 10 to 60% of itself, and typically moves a centre by 0.1 eV, or by 0.3 for an early metal's d and 0.7 for a metal's p."}, "notes": ["Our DFT code projects the states on free atoms' orbitals, made orthogonal by Löwdin's method, and our own script averages over energy, so counts and shares are approximate.", "A shell's centre is the mean energy of the middle 80% of its filled states, over all its element's atoms, and its marks are the means around their 10% and 90% points. Its count includes its share of the bonds, so a formally empty shell has one too.", "Energies are from the Fermi level, and states are counted down to −12 eV. A shell may have gaps between its marks, so its centre is a mean and needn't be a level. Weight in a distant band can pull a mark far out, and the centre too.", "Densities of states are of both spins, and are converged to about 5%, except beside narrow peaks and in dips. Those at the Fermi level are averaged over about 0.1 eV, so beside a steep edge they take in its tail."], "caution": "Some of these results are doubtful; see the notes after them.", "structure": {"cell": {"a": 4.889, "b": 8.503, "c": 4.886, "beta": 109.82}, "sites": [["Pd", "2a", 0, 0, 0], ["Cu", "2d", 0, 0.5, 0.5], ["Ag", "4g", 0, 0.3368, 0], ["Ag", "4h", 0, 0.1654, 0.5]], "relaxed_in": "r²SCAN", "starting_structure": "a calculated one from the Alexandria database"}, "values": {"filled_shells": {"Pd 4d": {"electrons_per_atom": 9.6, "centre_eV": -2.29, "lower_mark_eV": -4.8, "upper_mark_eV": -1.3}, "Cu 3d": {"electrons_per_atom": 9.8, "centre_eV": -2.32, "lower_mark_eV": -3.6, "upper_mark_eV": -1.7}, "Ag 4d": {"electrons_per_atom": 9.9, "centre_eV": -4.79, "lower_mark_eV": -6.1, "upper_mark_eV": -3.1}}, "states_at_the_fermi_level_per_eV_per_atom": 0.28, "mean_states_per_eV_per_atom_in_ranges_from_the_fermi_level": {"−1.5 to 0 eV": 0.42, "−0.3 to 0 eV": 0.28, "0 to 0.3 eV": 0.29, "0 to 1.5 eV": 0.27}, "shares_at_the_fermi_level_percent": {"Pd 4d": 15, "Ag 4d": 11, "Cu 3d": 4, "the rest": 70}, "states_at_the_fermi_level_per_eV_per_atom_of_its_element": {"Pd 4d": 0.25, "Cu 3d": 0.074, "Ag 4d": 0.045}}, "ground_state": {"method": "r²SCAN", "program": "our DFT code", "energy_above_hull_meV_per_atom": 64, "magnetic_order": "none"}, "notes_on_the_results": {"notes": ["Within 1.5 eV of the Fermi level the density of states, per eV and atom and averaged over about 0.1 eV, is highest (1.98) at the lower end of that range. Within 1.5 eV of the Fermi level it is lowest (0.25) at the upper end of that range.", "The rest of the states lies in shells that aren't named, such as most elements' outer s, or in no orbital, as between the atoms. At the Fermi level it is so large that the named shells are a poor description. Most metals' empty p shells aren't projected on, so their neighbours' counts and shares take in part of that weight."]}, "run_times": {"this_property": ["Our DFT code, r²SCAN single point with density of states (6 atoms, 648 k-points, 3,584-point k-mesh for the density of states): 24 s on 16 vCPUs (AMD EPYC)."]}}